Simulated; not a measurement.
{"title": "HF breaking the Si–N back bond of (*N)₃SiF, with H₂O as the proton's relay, on amorphous Si₃N₄ with 4.3 NH₂ and 4.3 NH per nm², at site 1", "sort": "cleavage of a back bond", "process": "chemical etching, by neutral molecules or atoms in a vacuum, with no ions, light or solvent", "equation": "(*N)₃SiF + HF(g) + H₂O(g) → (*N)₂SiF₂ + *NH + H₂O(g)", "notation": "A star marks an atom that is bound to the rest of the solid, a dot a dangling bond, and (g) one molecule or atom in the gas.", "surface": "amorphous Si₃N₄ with 4.3 NH₂ and 4.3 NH per nm². On the reacting Si atom, F took the place of NH₂. The values are those of this slab's site 1 alone, and a glass's other sites can differ widely, even with the same formula.", "molecules": ["HF, hydrogen fluoride", "H₂O, water"], "series": [{"series": "A molecule breaks one of a surface atom's bonds (the etchant: HF; the surface: amorphous Si₃N₄ with 4.3 NH₂ and 4.3 NH per nm²; the site: 1; the bond: to *N (a back bond); the atom's end groups: F; the atom's bonds to the solid: 3)", "what_changes": "the proton's relay", "here": "H₂O"}, {"series": "A molecule breaks one of a surface atom's bonds (the etchant: HF; the proton's relay: H₂O; the surface: amorphous Si₃N₄ with 4.3 NH₂ and 4.3 NH per nm²; the site: 1; the bond: to *N (a back bond); the atom's bonds to the solid: 3)", "what_changes": "the atom's end groups", "here": "F"}, {"series": "A molecule breaks one of a surface atom's bonds (the etchant: HF; the proton's relay: H₂O; the atom's end groups: F; the atom's bonds to the solid: 3; the kind of bond: one to the solid)", "what_changes": "the surface and its site, and where an atom has unlike bonds the one that breaks", "here": "amorphous Si₃N₄ with 4.3 NH₂ and 4.3 NH per nm²; site 1; (*N)₃SiF; bond to *N (a back bond)"}, {"series": "A molecule breaks one of a surface atom's bonds (the etchant: HF; the proton's relay: H₂O; the surface: amorphous Si₃N₄ with 4.3 NH₂ and 4.3 NH per nm²; the site: 1; the atom's end groups at first: F; the kind of bond: one to the solid; the earlier steps' gas: HF)", "what_changes": "the number of earlier steps on that atom", "here": "0, (*N)₃SiF, bond to *N (a back bond)"}], "method": {"slab": "The slab was cut from a glass that learned NEP potentials quenched from the melt, and that r²SCAN+rVV10 relaxed to zero stress. Its lower part is held, and the cut bonds there are capped with H. The learned PET-MAD-S 1.6 annealed both the glass and the slab's top, and r²SCAN+rVV10 then chose among several forms. For this record DFT relaxed all but the 39 held atoms of the slab's 103 (Si₃₁N₄₅H₂₆F), in a periodic cell of 10.73 by 10.87 Å at 87° (1.16 nm²) that is 25 Å high.", "dft": "Plane-wave PAW DFT, with a cutoff of 570 eV (around which the plane waves fade out), the Γ point alone, Gaussian smearing of 0.01 eV and a dipole correction. Each gas is one molecule in a box, at the same cutoff. Structures were converged on r²SCAN+rVV10's own forces, to 0.03 eV/Å unless a doubt says otherwise, by our optimiser, in which a learned potential only chooses the next point. Each energy is then a single point with a search for lower electronic states, magnetic ones included. The values in HSE06-D3(BJ), rev-vdW-DF2, RPBE and ωB97M-V are such single points on r²SCAN+rVV10's structures, and not those methods' own minima or saddles. RPBE has no dispersion term, so can put a state that dispersion binds, as it does a large adsorbed molecule, far too high.", "search": "Paths were searched with the potential PET-MAD (PET-MAD-S 1.6, learned from r²SCAN without spin), with D3(BJ) added. From 3 choices of reacting atoms it relaxed 179 poses with the bonds half made, tried to climb from 27 of them to saddles, and drove the bonds from 16 other starts, and found 3 paths, repeats included. 5 of the lowest paths were then tried in DFT. The record gives one that runs downhill from the gas if there is one, and otherwise the lowest, preferring those without side reactions. Each saddle has a negative curvature in DFT, and was followed down on both sides. A lower path, or another reaction altogether, may exist. Any barrier between the gas and the path's start wasn't searched for in DFT. Beside those counts, a second search from 35 new starts, with another learned potential, offered DFT two further paths. The lowest product was also sought by a second search, from new starts. Adsorbed forms were then sought again, by 350 relaxations on PET-MAD, this time also keeping those in which a proton passes to a base. Some began on the nearby NH₂ groups, which was only tried for hydrogen halides. DFT relaxed 3 of the new forms.", "zero_point_terms": "They are harmonic, from the vibrations of 12 atoms at and around the reacting bonds, with all the others held.", "warnings": "The optimiser's points go through the program's interface for dynamics, which can warn of a trajectory's energy whenever the search jumps to an unrelated structure. A real change of electronic state at a given structure shows against its single point, and is then listed as a doubt."}, "known_errors": ["Where 17 saddles from the same search were set against experiments, mostly for small molecules on silicon and metals, r²SCAN+rVV10's energy from the gas was off by 0.38 eV on average (70% of their mean size), and too low in 16. Against seven measured activation energies of eliminations from silanes, halodisilanes and germanes in the gas, r²SCAN+rVV10 with zero-point terms was off by 0.18 eV on average (8%), and missed our mark on the changes between like reactions (0.28 eV off, or about 100% of their mean size). On those molecules ωB97M-V (7%) and CCSD(T) (5%) met our marks. The highest step of one atom's removal didn't predict the measured activation energies of eight whole etches of Si and SiO₂, and missed our mark. Three of those, all by halogens or their atoms, had a stage for which no path to a stable product was found, and the other five were off by 0.8 eV on average (about 80%).", "In a random 44 steps with a whole barrier, a harder search from another seed moved that by a mean 0.04 eV (3%), and lowered no highest saddle by over 0.05 eV, but in two it found only a barrier 0.3 or 0.5 eV (5 or 48%) higher. Of eight with a partial or stray path, it lowered one by 1.05 eV (75% of those barriers' mean). Of 11 with no barrier, it gave a saddle in one. ", "Energies are electronic ones, extrapolated to no smearing, with no zero-point, thermal or entropy terms and no spin–orbit coupling. They hold for this slab and coverage, and the slab's size wasn't varied for this case.", "A lower adsorbed form may still lie nearby. "], "doubts": ["This is one patch of 1.2 nm² of one glass, whose sites differ from each other and from other patches'. Its top has tetrahedra that share an edge, which may be unusually reactive."], "reacting_bonds": {"mechanism_searched": "The reacting Si atom gains F, and the N atom from which it parts gains H. The proton goes by way of H₂O, which takes it and gives up one of its own.", "site_and_mechanism": "by a relay", "bonds_to_form": ["Si71–F104", "O106–H105", "N70–H107"], "bonds_to_break": ["F104–H105", "O106–H107", "Si71–N70"]}, "outcome": "One saddle was found on the path.", "values": [{"quantity": "barrier", "definition": "The energy of the saddle less that of the adsorbed complex. The path itself starts 0.33 eV above the latter, and no barrier between those two was calculated.", "eV": {"r²SCAN+rVV10": 1.23, "HSE06-D3(BJ)": 1.34, "rev-vdW-DF2": 1.21, "RPBE": 1.32, "ωB97M-V": 1.22}, "agreement": "The slab's 4 methods with dispersion span 0.13 eV, or 11% of r²SCAN+rVV10's value.", "zero_point_term_to_add_eV": {"r²SCAN+rVV10": 0.0}}, {"quantity": "saddle's energy from the gas", "definition": "The energy of the saddle less that of the reactants apart. It's negative where the saddle lies below the gas's level.", "eV": {"r²SCAN+rVV10": -0.31, "HSE06-D3(BJ)": -0.13, "rev-vdW-DF2": -0.24, "RPBE": 0.48, "ωB97M-V": -0.15}, "agreement": "The slab's 4 methods with dispersion agree on the sign, and span 0.18 eV, or 58% of r²SCAN+rVV10's value. RPBE, without dispersion, has the opposite sign to r²SCAN+rVV10.", "zero_point_term_to_add_eV": {"r²SCAN+rVV10": 0.17}}, {"quantity": "reverse barrier", "definition": "The energy of the saddle less that of the path's end.", "eV": null, "withheld_because": ["The path's end isn't the equation's product, since Si71–N70 formed again as it relaxed."]}, {"quantity": "adsorption energy", "definition": "The energy of the adsorbed complex less that of the reactants apart. It's negative where the gas binds, before it reacts. Only places near the reacting sites were searched.", "eV": {"r²SCAN+rVV10": -1.53, "HSE06-D3(BJ)": -1.47, "rev-vdW-DF2": -1.45, "RPBE": -0.84, "ωB97M-V": -1.37}, "agreement": "The slab's 4 methods with dispersion agree on the sign, and span 0.16 eV, or 10% of r²SCAN+rVV10's value. RPBE, without dispersion, has the same sign as r²SCAN+rVV10.", "zero_point_term_to_add_eV": {"r²SCAN+rVV10": 0.18}}, {"quantity": "reaction energy", "definition": "The energy of the products apart less that of the reactants apart. It's negative where the step releases energy. The surface after was relaxed from this path's end, and may not be in its lowest form.", "eV": {"r²SCAN+rVV10": -0.5, "HSE06-D3(BJ)": -0.33, "rev-vdW-DF2": -0.25, "RPBE": 0.29, "ωB97M-V": -0.45}, "agreement": "The slab's 4 methods with dispersion agree on the sign, and span 0.25 eV, or 50% of r²SCAN+rVV10's value. RPBE, without dispersion, has the opposite sign to r²SCAN+rVV10.", "zero_point_term_to_add_eV": {"r²SCAN+rVV10": 0.13}}, {"quantity": "reaction energy to the lowest product found", "definition": "The same equation's energy, to the lowest product of a separate search over sites and conformers, which a learned potential proposed and DFT relaxed. No path to that product was calculated. This case's series take this value. Its route or site: by a relay. In it N58 is bonded to H107, Si61 and Si41; Si71 is bonded to F104, F103, N70 and N66; F104 is bonded to Si71; H107 is bonded to N58.", "eV": {"r²SCAN+rVV10": -2.09, "HSE06-D3(BJ)": -1.93, "rev-vdW-DF2": -1.86, "RPBE": -1.57, "ωB97M-V": -2.03}, "agreement": "The slab's 4 methods with dispersion agree on the sign, and span 0.23 eV, or 11% of r²SCAN+rVV10's value. RPBE, without dispersion, has the same sign as r²SCAN+rVV10."}, {"quantity": "reaction energy before anything leaves", "definition": "The energy of the path's end less that of the reactants apart.", "eV": null, "withheld_because": ["The path's end isn't the equation's product, since Si71–N70 formed again as it relaxed."]}, {"quantity": "desorption energy of what leaves", "definition": "The energy of the products apart less that of the path's end. It includes the surface's relaxation afterwards, and no barrier to it was searched for. In r²SCAN+rVV10 its surface after the step lies 1.59 eV above the lowest product found, so a better way to the gas may need up to that much less.", "eV": null, "withheld_because": ["The path's end isn't the equation's product, since Si71–N70 formed again as it relaxed."]}], "rate_constants": {"about": "log₁₀ of rates in s⁻¹ over one saddle at one site, by harmonic transition-state theory. Each takes its method's energies, and r²SCAN+rVV10's quantum vibrations of the atoms that the zero-point terms cover, with those under 50 cm⁻¹ raised to that. The spread is that of the methods with dispersion. It isn't the whole error, since tunnelling, other paths, anharmonic motion and the other atoms' entropy are left out. None is given where a barrier is too low for the theory, or from a molecule that the method binds by under 3kT. They haven't been checked against measurements, and aren't rates of growth or etching.", "tables": [{"of": "From the adsorbed complex over the saddle. The molecule can desorb instead, so this doesn't rank gases by how readily they react.", "rates": [{"celsius": 25, "log10_per_second": {"r²SCAN+rVV10": -8.0, "HSE06-D3(BJ)": -9.9, "rev-vdW-DF2": -7.7, "RPBE": -9.7, "ωB97M-V": -7.8}, "spread_in_decades": 2.2}, {"celsius": 250, "log10_per_second": {"r²SCAN+rVV10": 1.1, "HSE06-D3(BJ)": 0.0, "rev-vdW-DF2": 1.2, "RPBE": 0.1, "ωB97M-V": 1.1}, "spread_in_decades": 1.2}, {"celsius": 600, "log10_per_second": {"r²SCAN+rVV10": 5.9, "HSE06-D3(BJ)": 5.2, "rev-vdW-DF2": 6.0, "RPBE": 5.3, "ωB97M-V": 5.9}, "spread_in_decades": 0.8}]}]}, "states": {"about": "All of these are r²SCAN+rVV10's, unless a key names another method. An atom's number is its place in the cell, and a bonded neighbour is any atom within about 1.3 times the sum of the covalent radii, which at a saddle can be a mere contact. Energies count from the surface before the step, with any arriving gas far away. An imaginary wavenumber is from DFT's curvature along a direction that the optimiser's model gave, so its size is a lower limit. Stiff vibrations are the harmonic ones above 1300 cm⁻¹, of the atoms around the reacting bonds alone. A slab's gap and edges are those of the whole thin slab at its k-points, surface states and underside included, so they aren't the material's own. Where a molecule has no bound empty level, its LUMO is a state of its box. The dipole is the whole cell's, and is positive where its positive end is on top.", "in_order": [{"state": "the surface before the step", "is": "a minimum", "lengths_Å": {"Si71–N70": 1.76}, "bonded_neighbours_Å": {"N70": "Si69 1.74, Si71 1.76, Si60 1.79", "Si71": "F103 1.59, N66 1.73, N70 1.76, N58 1.78"}, "bader_charges_e": {"N70": -2.38, "Si71": 3.22}, "gap_eV": {"r²SCAN+rVV10": 3.9, "HSE06-D3(BJ)": 4.61}, "band_edges_from_the_vacuum_eV": {"r²SCAN+rVV10": {"highest_filled": -4.92, "lowest_empty": -1.01}, "HSE06-D3(BJ)": {"highest_filled": -5.55, "lowest_empty": -0.94}}, "dipole_e_Å": 0.23}, {"state": "the first arriving gas", "is": "a molecule of HF", "lengths_Å": {"F104–H105": 0.92}, "stiff_vibrations_per_cm": [4095], "bonded_neighbours_Å": {"F104": "H105 0.92", "H105": "F104 0.92"}, "bader_charges_e": {"F104": -0.72, "H105": 0.72}, "homo_lumo_gap_eV": {"r²SCAN+rVV10": 9.73, "HSE06-D3(BJ)": 10.74}}, {"state": "the second arriving gas", "is": "a molecule of H₂O", "lengths_Å": {"O106–H107": 0.96}, "stiff_vibrations_per_cm": [1643, 3811, 3912], "bonded_neighbours_Å": {"O106": "H107 0.96, H108 0.96", "H107": "O106 0.96"}, "bader_charges_e": {"O106": -1.14, "H107": 0.57}, "homo_lumo_gap_eV": {"r²SCAN+rVV10": 7.22, "HSE06-D3(BJ)": 7.97}}, {"state": "the adsorbed complex", "is": "a minimum off the path, the lowest that was found with the gas whole, which may lie at another site", "energy_eV": -1.53, "lengths_Å": {"O106–H105": 1.41, "F104–H105": 1.01, "O106–H107": 0.96, "H108–N72": 1.72, "F104–H87": 1.89}, "stiff_vibrations_per_cm": [1691, 2437, 2998, 3788], "bonded_neighbours_Å": {"N72": "H90 1.01, Si69 1.77, Si59 1.78", "H87": "N68 1.02", "F104": "H105 1.01", "H105": "F104 1.01", "O106": "H107 0.96, H108 1.00", "H107": "O106 0.96", "H108": "O106 1.00"}, "bader_charges_e": {"N72": -1.92, "H87": 0.46, "F104": -0.8, "H105": 0.73, "O106": -1.23, "H107": 0.61, "H108": 0.63, "sum over the atoms from the gas": -0.06}, "gap_eV": {"r²SCAN+rVV10": 3.99, "HSE06-D3(BJ)": 4.8}, "dipole_e_Å": -0.09}, {"state": "the path's start", "is": "a minimum", "energy_eV": -1.2, "lengths_Å": {"Si71–F104": 3.82, "O106–H105": 1.51, "N70–H107": 1.84, "F104–H105": 0.98, "O106–H107": 0.99, "Si71–N70": 1.79}}, {"state": "the saddle", "is": "a saddle", "energy_eV": -0.31, "lengths_Å": {"Si71–F104": 2.29, "O106–H105": 1.02, "N70–H107": 1.05, "F104–H105": 1.49, "O106–H107": 1.71, "Si71–N70": 1.87}, "angles_deg": {"H105–F104–Si71": 108, "N70–Si71–F104": 77, "F104–H105–O106": 158, "H107–O106–H105": 76, "O106–H107–N70": 171, "Si71–N70–H107": 105}, "imaginary_wavenumber_per_cm": 179, "stiff_vibrations_per_cm": [1333, 1671, 2744, 2937, 3861], "bonded_neighbours_Å": {"N70": "H107 1.05, Si69 1.79, Si71 1.87, Si60 1.88", "Si71": "F103 1.59, F104 2.29, N66 1.71, N58 1.85, N70 1.87", "F104": "Si71 2.29", "H105": "O106 1.02", "O106": "H108 0.96, H105 1.02", "H107": "N70 1.05"}, "bader_charges_e": {"N70": -2.13, "Si71": 3.22, "F104": -0.83, "H105": 0.66, "O106": -1.22, "H107": 0.51}, "gap_eV": {"r²SCAN+rVV10": 4.1, "HSE06-D3(BJ)": 4.87}, "dipole_e_Å": -0.16}, {"state": "the path's end", "is": "a minimum", "lengths_Å": {"Si71–F104": 1.65, "O106–H105": 0.98, "N70–H107": 1.03, "F104–H105": 4.06, "O106–H107": 2.11, "Si71–N70": 2.09}, "stiff_vibrations_per_cm": [1659, 3293, 3535, 3855], "bonded_neighbours_Å": {"N70": "H107 1.03, Si69 1.81, Si60 1.83, Si71 2.09", "Si71": "F104 1.65, F103 1.66, N58 1.80, N66 1.81, N70 2.09", "F104": "Si71 1.65", "H105": "O106 0.98", "O106": "H108 0.96, H105 0.98", "H107": "N70 1.03"}, "bader_charges_e": {"N70": -2.02, "Si71": 3.24, "F104": -0.88, "H105": 0.61, "O106": -1.19, "H107": 0.44}, "gap_eV": {"r²SCAN+rVV10": 4.0, "HSE06-D3(BJ)": 4.73}, "dipole_e_Å": 0.13}, {"state": "the surface after the step", "is": "a minimum", "lengths_Å": {"Si71–F104": 1.63, "N70–H107": 1.01, "Si71–N70": 2.91}, "stiff_vibrations_per_cm": [3603], "bonded_neighbours_Å": {"N70": "H107 1.01, Si69 1.71, Si60 1.73", "Si71": "F103 1.59, F104 1.63, N66 1.73, N58 1.73", "F104": "Si71 1.63", "H107": "N70 1.01"}, "bader_charges_e": {"N70": -1.99, "Si71": 3.27, "F104": -0.88, "H107": 0.4}, "gap_eV": {"r²SCAN+rVV10": 3.87, "HSE06-D3(BJ)": 4.58}, "band_edges_from_the_vacuum_eV": {"r²SCAN+rVV10": {"highest_filled": -4.87, "lowest_empty": -1.0}, "HSE06-D3(BJ)": {"highest_filled": -5.5, "lowest_empty": -0.92}}, "dipole_e_Å": 0.26}, {"state": "the leaving gas", "is": "a molecule of H₂O", "lengths_Å": {"O106–H105": 0.96}, "stiff_vibrations_per_cm": [1642, 3813, 3914], "bonded_neighbours_Å": {"H105": "O106 0.96", "O106": "H105 0.96, H108 0.96"}, "bader_charges_e": {"H105": 0.57, "O106": -1.14}, "homo_lumo_gap_eV": {"r²SCAN+rVV10": 7.22, "HSE06-D3(BJ)": 7.97}}]}, "structures": {"about": "Positions in Å of the reacting groups and the atoms that hold them, with the vacuum along +z. The minima and saddles are r²SCAN+rVV10's. The slab is periodic in its plane, so two bonded atoms may be printed a cell apart.", "the path's start": "N58 0.34 12.20 12.25; Si60 4.39 10.71 12.25; N66 2.80 13.54 12.55; Si69 2.14 9.35 12.83; N70 2.94 10.83 13.33; Si71 1.85 12.25 13.17; F103 1.43 12.57 14.67; F104 4.33 14.02 15.47; H105 4.14 13.07 15.64; O106 3.97 11.59 15.84; H107 3.56 11.20 15.02; H108 4.82 11.15 15.94", "the saddle": "N58 0.36 12.21 12.29; Si60 4.44 10.70 12.21; N66 2.73 13.52 12.42; Si69 2.13 9.29 12.80; N70 2.96 10.78 13.35; Si71 1.90 12.32 13.31; F103 1.19 12.43 14.72; F104 3.60 12.92 14.72; H105 3.84 11.77 15.64; O106 3.89 10.81 15.95; H107 3.28 10.69 14.36; H108 4.81 10.64 16.15", "the path's end": "N58 0.23 12.31 12.22; Si60 4.44 10.69 12.23; N66 2.71 13.45 12.52; Si69 2.16 9.29 12.83; N70 3.03 10.78 13.38; Si71 1.60 12.31 13.38; F103 0.87 11.24 14.41; F104 1.46 13.41 14.60; H105 1.73 9.47 15.55; O106 2.50 9.69 16.11; H107 3.23 10.66 14.38; H108 2.19 10.44 16.62"}, "run_times": ["r²SCAN+rVV10 relaxation, with the learned potential PET-MAD choosing the steps, 15 runs (103 to 108 atoms): 34 to 253 s each on 16 vCPUs (AMD EPYC, Intel Xeon).", "r²SCAN+rVV10 single point, with a search for lower electronic states, 18 runs (103 to 108 atoms): 34 to 119 s each on 16 vCPUs (AMD EPYC, Intel Xeon).", "search for the lowest product with the learned potential PET-MAD and D3(BJ), 2 runs (105 to 108 atoms): 487 to 837 s each on 16 vCPUs (AMD EPYC).", "search for the step's paths with the learned potential PET-MAD and D3(BJ) (108 atoms): 5,931 s on 16 vCPUs (AMD EPYC).", "starts for a second search with the learned potential PET-MAD and D3(BJ) (108 atoms): 602 s on 8 vCPUs (AMD EPYC).", "searches for saddles and their ends with a learned potential, and not DFT (108 atoms): 181 s on one shared H100.", "single points on a second search's paths with the learned potential PET-MAD and D3(BJ) (108 atoms): 370 s on 4 vCPUs (AMD EPYC).", "r²SCAN+rVV10 relaxation of a molecule in the DFT code, with the learned potential PET-MAD choosing the steps, 3 runs (2 to 3 atoms): 11 to 67 s each on 8 vCPUs (AMD EPYC, Intel Xeon).", "r²SCAN+rVV10 single point of a molecule in the DFT code, with a search for lower electronic states, 3 runs (2 to 3 atoms): 12 to 58 s each on 8 vCPUs (AMD EPYC, Intel Xeon).", "r²SCAN+rVV10 search for saddles and their ends in the DFT code, with the learned potential PET-MAD choosing the steps (108 atoms): 1,784 s on 16 vCPUs (Intel Xeon).", "first guesses at the step's saddles with the learned potential PET-MAD and D3(BJ) (105 atoms): 221 s on 16 vCPUs (Intel Xeon).", "relaxations with a learned potential, and not DFT (105 atoms): 42 s on one shared H100.", "checks of the proposed structures with the learned potential PET-MAD and D3(BJ) (105 atoms): 26 s on 8 vCPUs (AMD EPYC).", "rev-vdW-DF2 single point, with a search for lower electronic states, 2 runs (103 to 105 atoms): 34 to 61 s each on 16 vCPUs (Intel Xeon).", "RPBE single point, with a search for lower electronic states, 2 runs (103 to 105 atoms): 28 to 62 s each on 16 vCPUs (Intel Xeon).", "HSE06-D3(BJ) single point, with a search for lower electronic states, 2 runs (103 to 105 atoms): 227 to 424 s each on 16 vCPUs (Intel Xeon).", "ωB97M-V single point, with a search for lower electronic states, 2 runs (103 to 105 atoms): 403 to 484 s each on 16 vCPUs (AMD EPYC, Intel Xeon).", "rev-vdW-DF2 single point of a molecule in the DFT code, with a search for lower electronic states, 3 runs (2 to 3 atoms): 9 to 47 s each on 8 vCPUs (AMD EPYC, Intel Xeon).", "RPBE single point of a molecule in the DFT code, with a search for lower electronic states, 3 runs (2 to 3 atoms): 6 to 27 s each on 8 vCPUs (AMD EPYC, Intel Xeon).", "HSE06-D3(BJ) single point of a molecule in the DFT code, with a search for lower electronic states, 3 runs (2 to 3 atoms): 12 to 24 s each on 8 vCPUs (AMD EPYC, Intel Xeon).", "ωB97M-V single point of a molecule in the DFT code, with a search for lower electronic states, 3 runs (2 to 3 atoms): 30 to 77 s each on 8 vCPUs (AMD EPYC, Intel Xeon).", "rev-vdW-DF2 single points on 4 structures in the DFT code, with a search for lower electronic states (108 atoms): 316 s on 16 vCPUs (Intel Xeon).", "RPBE single points on 4 structures in the DFT code, with a search for lower electronic states (108 atoms): 108 s on 16 vCPUs (AMD EPYC).", "HSE06-D3(BJ) single points on 4 structures in the DFT code, with a search for lower electronic states (108 atoms): 858 s on 16 vCPUs (Intel Xeon).", "ωB97M-V single points on 4 structures in the DFT code, with a search for lower electronic states (108 atoms): 6,327 s on 16 vCPUs (Intel Xeon).", "r²SCAN+rVV10 force constants by finite differences in the DFT code, 5 runs (103 to 108 atoms): 471 to 1,272 s each on 16 vCPUs (Intel Xeon).", "r²SCAN+rVV10 force constants by finite differences in the DFT code, 3 runs (2 to 3 atoms): 25 to 82 s each on 8 vCPUs (AMD EPYC, Intel Xeon).", "search for adsorbed complexes with the learned potential PET-MAD and D3(BJ), 3 runs (108 atoms): 697 to 1,092 s each on 16 vCPUs (AMD EPYC)."]}